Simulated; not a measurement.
{"series": "MoO2Br2* + Si* → MoO2Br* + SiBr*, on the clean faces of conductors", "what_changes": "the face", "about": "These values are gathered from the members' own records, and the series may have further members that aren't given here. A pair of members is compared in the methods that have both. The methods disagree on it if two put it in opposite orders, each by more than any stated margin, and it's otherwise too close to tell if one is within that margin. Signs are counted likewise. A percentage is null where the mean size is within the margin. Agreement between methods doesn't show that they're right.", "quantities": [{"quantity": "the reaction's energy, in eV", "methods_and_checks": ["Plane-wave PAW DFT. rev-vdW-DF2 made the structures and vibrations, from starts that learned potentials proposed, and r²SCAN+rVV10, optB88-vdW and RPBE are single points on those structures. optB88-vdW is close kin to rev-vdW-DF2, so their agreement shows little, and RPBE has no dispersion, so it binds large fragments too weakly. A star marks what is adsorbed. Each fragment is alone in its cell on a clean face, where a film that grows is crowded and rough. Energies are electronic, with no zero-point energy unless they say so. Against 9 binding energies of H, O and small molecules on Ru, Rh and Ir, derived from measurements, the mean absolute error was 0.33 eV (29% of the mean size) in rev-vdW-DF2, 0.49 (43%) in r²SCAN+rVV10, 0.33 (29%) in optB88-vdW and 0.29 (25%) in RPBE. In rev-vdW-DF2, all of them were too strong. RPBE's error is mostly that of NH₃ and two alkanes, which it binds too weakly or not at all. In rev-vdW-DF2, 7 differences between them of over 0.2 eV (0.61 on average) were 25% off, and 100% had the right sign. So rev-vdW-DF2 missed our pass mark (0.2 eV and 25%, with differences under 50% off and 85% right in sign). Trends between faces are barely tested. No measured case had a halogen, a precursor or a large ligand, or was on Mo or a compound. In all 26 whole reactions that were checked against tabulated enthalpies (of metal halides, carbonyls and RuO₄), all four methods put the way from the gaseous precursor to the film too far uphill, by a mean 1.6 to 1.9 eV a molecule (47% to 57% of the mean size). Their spread doesn't show this error, and how it's shared among the steps is unknown."], "members": [{"member": "Mo(110)", "rev-vdW-DF2": 0.83, "r²SCAN+rVV10": 0.85, "optB88-vdW": 0.77, "RPBE": 0.35}, {"member": "Mo(321)", "rev-vdW-DF2": 1.58, "r²SCAN+rVV10": 1.78, "optB88-vdW": 1.51, "RPBE": 1.25}, {"member": "Mo₃Si(110)", "rev-vdW-DF2": 0.32, "r²SCAN+rVV10": 0.29, "optB88-vdW": 0.26, "RPBE": -0.28}, {"member": "Mo₅Si₃(110)", "rev-vdW-DF2": -0.52, "r²SCAN+rVV10": -0.49, "optB88-vdW": -0.62, "RPBE": -0.74}, {"member": "hexagonal MoSi₂(10-11)", "rev-vdW-DF2": -0.26, "r²SCAN+rVV10": -0.16, "optB88-vdW": -0.28, "RPBE": -0.42}, {"member": "tetragonal MoSi₂(110)", "rev-vdW-DF2": 0.48, "r²SCAN+rVV10": 0.65, "optB88-vdW": 0.51, "RPBE": 0.37}, {"member": "tetragonal MoSi₂(112)", "note": "MoO2Br* moves distant atoms of the slab by up to 0.41 Å, so its energy may include a change of the face itself. SiBr* moves distant atoms of the slab by up to 0.43 Å, so its energy may include a change of the face itself.", "rev-vdW-DF2": -0.5, "r²SCAN+rVV10": -0.74, "optB88-vdW": -0.41, "RPBE": -0.76}], "agreement": {"margin": 0.05, "all methods but RPBE": {"on_each_member's_sign": {"agree": 7, "disagree": 0}, "on_each_pair's_order": {"agree": 20, "disagree": 1}}, "all methods": {"on_each_member's_sign": {"agree": 6, "disagree": 1}, "on_each_pair's_order": {"agree": 19, "disagree": 1, "too_close_to_tell": 1}}, "r²SCAN+rVV10 against rev-vdW-DF2": {"on_each_member's_sign": {"agree": 7, "disagree": 0}, "on_each_pair's_order": {"agree": 20, "disagree": 0, "too_close_to_tell": 1}, "mean_difference": 0.0357, "mean_absolute_difference_as_percent_of_the_mean_size": 17.6, "mean_absolute_difference_in_changes_between_members_as_percent_of_their_mean_size": 18.6}, "optB88-vdW against rev-vdW-DF2": {"on_each_member's_sign": {"agree": 7, "disagree": 0}, "on_each_pair's_order": {"agree": 20, "disagree": 0, "too_close_to_tell": 1}, "mean_difference": -0.0271, "mean_absolute_difference_as_percent_of_the_mean_size": 9.6, "mean_absolute_difference_in_changes_between_members_as_percent_of_their_mean_size": 8.4}, "RPBE against rev-vdW-DF2": {"on_each_member's_sign": {"agree": 6, "disagree": 1}, "on_each_pair's_order": {"agree": 19, "disagree": 0, "too_close_to_tell": 2}, "mean_difference": -0.309, "mean_absolute_difference_as_percent_of_the_mean_size": 48.1, "mean_absolute_difference_in_changes_between_members_as_percent_of_their_mean_size": 22.9}}}, {"quantity": "the barrier, as the rise from the reactants to the highest of them, the top and the products, in eV", "methods_and_checks": ["Plane-wave PAW DFT. rev-vdW-DF2 made the structures and vibrations, from starts that learned potentials proposed, and r²SCAN+rVV10, optB88-vdW and RPBE are single points on those structures. optB88-vdW is close kin to rev-vdW-DF2, so their agreement shows little, and RPBE has no dispersion, so it binds large fragments too weakly. A star marks what is adsorbed. Each fragment is alone in its cell on a clean face, where a film that grows is crowded and rough. Energies are electronic, with no zero-point energy unless they say so. Against 15 barriers of small molecules on Ru, Rh, Ir and NiAl, derived from measurements (three are those of functionals that match molecular beams, one of them RPBE), the mean absolute error was 0.41 eV (46% of the mean size) in rev-vdW-DF2, 0.50 (55%) in r²SCAN+rVV10, 0.35 (39%) in optB88-vdW and 0.16 (18%) in RPBE. On average rev-vdW-DF2 put the 7 from the gas 0.56 eV (77%) too low, the 5 splittings on the surface 0.29 eV (31%) too low and the 3 recombinations 0.28 eV (22%) too high. In rev-vdW-DF2, 29 differences between them of over 0.2 eV (0.87 on average) were 58% off, and 86% had the right sign. So rev-vdW-DF2 missed our pass mark (0.2 eV and 25%, with differences under 50% off and 85% right in sign). RPBE met it. Trends between faces are barely tested. No measured case had a halogen, a precursor or a large ligand, or was on Mo or a silicide. In all 26 whole reactions that were checked against tabulated enthalpies (of metal halides, carbonyls and RuO₄), all four methods put the way from the gaseous precursor to the film too far uphill, by a mean 1.6 to 1.9 eV a molecule (47% to 57% of the mean size). Their spread doesn't show this error, and how it's shared among the steps is unknown."], "members": [{"member": "Mo(110)", "rev-vdW-DF2": 1.2, "r²SCAN+rVV10": 1.26, "optB88-vdW": 1.16, "RPBE": 0.87}, {"member": "Mo(111)", "rev-vdW-DF2": 0.92, "r²SCAN+rVV10": 1.07, "optB88-vdW": 0.91, "RPBE": 0.8}, {"member": "Mo₃Si(110)", "note": "On a rigid slab the saddle has no imaginary mode, so its lowest one is left out of the rates. ", "rev-vdW-DF2": 1.0, "r²SCAN+rVV10": 0.94, "optB88-vdW": 1.01, "RPBE": 0.76}, {"member": "Mo₅Si₃(110)", "rev-vdW-DF2": 0.97, "r²SCAN+rVV10": 1.19, "optB88-vdW": 0.79, "RPBE": 0.93}, {"member": "hexagonal MoSi₂(10-11)", "rev-vdW-DF2": 0.83, "r²SCAN+rVV10": 1.07, "optB88-vdW": 0.82, "RPBE": 0.9}, {"member": "tetragonal MoSi₂(110)", "rev-vdW-DF2": 0.84, "r²SCAN+rVV10": 1.01, "optB88-vdW": 0.86, "RPBE": 0.86}, {"member": "tetragonal MoSi₂(112)", "note": "MoO2Br* moves distant atoms of the slab by up to 0.41 Å, so its energy may include a change of the face itself. SiBr* moves distant atoms of the slab by up to 0.43 Å, so its energy may include a change of the face itself.", "rev-vdW-DF2": 0.98, "r²SCAN+rVV10": 0.87, "optB88-vdW": 0.9, "RPBE": 1.0}], "agreement": {"margin": 0.05, "all methods but RPBE": {"on_each_member's_sign": {"agree": 7, "disagree": 0}, "on_each_pair's_order": {"agree": 6, "disagree": 10, "too_close_to_tell": 5}}, "all methods": {"on_each_member's_sign": {"agree": 7, "disagree": 0}, "on_each_pair's_order": {"agree": 2, "disagree": 15, "too_close_to_tell": 4}}, "r²SCAN+rVV10 against rev-vdW-DF2": {"on_each_member's_sign": {"agree": 7, "disagree": 0}, "on_each_pair's_order": {"agree": 9, "disagree": 6, "too_close_to_tell": 6}, "mean_difference": 0.0957, "mean_absolute_difference_as_percent_of_the_mean_size": 15.0, "mean_absolute_difference_in_changes_between_members_as_percent_of_their_mean_size": 115.4}, "optB88-vdW against rev-vdW-DF2": {"on_each_member's_sign": {"agree": 7, "disagree": 0}, "on_each_pair's_order": {"agree": 11, "disagree": 1, "too_close_to_tell": 9}, "mean_difference": -0.0414, "mean_absolute_difference_as_percent_of_the_mean_size": 5.2, "mean_absolute_difference_in_changes_between_members_as_percent_of_their_mean_size": 54.4}, "RPBE against rev-vdW-DF2": {"on_each_member's_sign": {"agree": 7, "disagree": 0}, "on_each_pair's_order": {"agree": 6, "disagree": 6, "too_close_to_tell": 9}, "mean_difference": -0.0886, "mean_absolute_difference_as_percent_of_the_mean_size": 12.5, "mean_absolute_difference_in_changes_between_members_as_percent_of_their_mean_size": 124.8}}}]}